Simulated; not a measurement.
{"formula": "Sc2Pd7Au3", "space_group": "Fmmm", "property": "electric field gradients and quadrupole couplings", "method": {"name": "r²SCAN", "program": "dft", "known_error": "In our tests on 74 crystals, 83 quadrupole couplings of various elements lay typically 10% from the measured ones, and within 25% four times in five, though small ones can be far off."}, "notes": ["Spin–orbit coupling is left out, which can move the gradients at and beside Au. In our tests it moved some heavy elements' by next to nothing, and Bi's in Bi₂Se₃ by over half."], "caution": "Some of these results are doubtful; see the notes after them.", "values": {"sites": null}, "structure": {"cell": {"a": 5.764, "b": 7.777, "c": 17.283}, "sites": [["Sc", "8i", 0, 0, 0.1638], ["Pd", "4a", 0, 0, 0], ["Pd", "8f", 0.25, 0.25, 0.25], ["Pd", "16j", 0.25, 0.25, 0.0838], ["Au", "4b", 0, 0, 0.5], ["Au", "8i", 0, 0, 0.3336]], "relaxed_in": "r²SCAN", "starting_structure": "a calculated one from the Alexandria database"}, "ground_state": {"method": "r²SCAN", "program": "dft", "energy_above_hull_meV_per_atom": 49, "magnetic_order": "none"}, "notes_on_the_results": {"notes": ["The gradients are for atoms at rest. Vzz is the tensor's principal value of largest size, in 10²¹ V/m², and η its asymmetry. C_Q is the size of eQVzz/h, for ¹⁹⁷Au, which has spin 3/2 and Q = +547 mb (Stone, IAEA, INDC(NDS)-0833, 2021). A site's number counts its element's sites in the structure's order. None is given as a value, since a gradient at Au didn't settle.", "The gradient at Au1 didn't settle, since its Vzz of about −1.94 changes by 0.90 on a coarser mesh of k-points.", "At Au2, Vzz = −16.5 along b and η = 0.77, so ¹⁹⁷Au has C_Q = 219 MHz and its NQR line at 120 MHz.", "By Löwdin's projections, Au2's d orbitals hold 9.67 electrons, and dxy + dx²−y² − (dxz + dyz)/2 − dz² is −0.02, with z along the axis of Vzz. These counts move charge from anions to cations, so they compare only between sites with like neighbours, and to about 0.03 electron. A positive imbalance makes Vzz more positive, but uneven p orbitals, which aren't counted, often outweigh it.", "Vzz at other sites: Sc −0.62, Pd1 +9.75, Pd2 +7.23, Pd3 +5.38.", "At another element's site that isn't called unsure, a coarser mesh of k-points may change the gradient by up to a quarter, or by 0.04 × 10²¹ V/m² where it is small."]}, "run_times": {"this_property": ["r²SCAN single point with electric field gradients (12 atoms, 1,008 k-points, 800 eV cutoff): 78 s on 16 vCPUs (Intel Xeon).", "r²SCAN single point with electric field gradients (12 atoms, 432 k-points, 800 eV cutoff): 93 s on 4 vCPUs (Intel Xeon).", "r²SCAN single point (12 atoms, 432 k-points): 69 s on 4 vCPUs (Intel Xeon).", "Together these used 32 vCPU-minutes."]}}